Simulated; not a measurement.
{"formula": "Cr4Rh2Ir3", "space_group": "C2/m", "property": "Bader charges", "method": {"name": "r²SCAN, with Bader's analysis of the density", "program": "our DFT code", "known_error": "In our tests on over 100 crystals, our DFT code's and VASP's mean charges of an element differed by 0.01 e in the median, and by about 0.3 e at most, in perchlorates, where our DFT code's match a calculation with all the electrons."}, "notes": ["Sites are numbered by element in the order of the structure's list, and are given only where an element's atoms differ by 0.05 e or more.", "A Bader charge is not an oxidation state: in a salt it's usually smaller, and in an alloy it also counts how the atoms share the space.", "Our own script averages the atoms' charges, and gives any maximum of the density on a bond between two like atoms of a non-metal or metalloid to those atoms.", "Electrons between the atoms, as in an electride, count as an atom's unless the density has a maximum there.", "The values leave out spin–orbit coupling.", "The remaining notes are on the crystal's structure and ground state.", "r²SCAN puts the magnetic metals Cr, Fe and Co too low in energy beside many of their compounds, so one that has been made can seem unstable, most of all where that element is among its competing phases.", "r²SCAN can give a metal moments that are too large, or that the real one lacks, and can choose the wrong order.", "r²SCAN's large moments on Cr made several metals' volumes over 5% too large in our tests."], "structure": {"cell": {"a": 8.408, "b": 3.813, "c": 8.042, "beta": 107.57}, "sites": [["Cr", "4i", 0.0068, 0, 0.3307], ["Cr", "4i", 0.3348, 0, 0.109], ["Rh", "4i", 0.3295, 0, 0.7769], ["Ir", "2a", 0, 0, 0], ["Ir", "4i", 0.3372, 0, 0.4458]], "relaxed_in": "r²SCAN", "starting_structure": "a calculated one from the Alexandria database"}, "values": {"mean_charges_e": {"Cr": 0.91, "Rh": -0.53, "Ir": -0.86}, "charges_of_unlike_sites_e": {"Cr1": 0.94, "Cr2": 0.88, "Ir1": -1.08, "Ir2": -0.75}, "mean_basin_volumes_Å3": {"Cr": 9.8, "Rh": 15.4, "Ir": 17.6}}, "ground_state": {"method": "r²SCAN", "program": "our DFT code", "energy_above_hull_meV_per_atom": 38, "magnetic_order": "antiferromagnetic"}, "run_times": {"this_property": ["Our DFT code, r²SCAN single point with Bader charges (18 atoms, 392 k-points, spin-polarised): 2.9 min on 16 vCPUs (Intel Xeon)."]}}